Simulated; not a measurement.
{"title": "The residual resistivity of Rh (fcc) with Ti on sites of Rh, 12.0 for each 100 of all its sites", "composition, at.%": {"Rh": 88.0, "Ti": 12.0}, "the perfect crystal": "Rh (fcc), Fm-3m (225)", "series": ["The residual resistivity of Rh (fcc) with Ti on sites of Rh", "The residual resistivity of Rh (fcc) with defects, about 12 for each 100 of all the crystal's sites", "The residual resistivity of metals with Ti on sites of the host, about 12 for each 100 of all the crystal's sites"], "method": "The Kubo–Greenwood formula, summed by our own script on the levels and velocities of plane-wave PAW DFT in VASP 6.6.1, in r²SCAN, PBEsol and LDA, all on structures that PBEsol relaxed at 400 eV on 2×2×2 k-points. Each method has one self-consistent run on each cell, on 8 other inequivalent k-points, at 400 eV, with a Gaussian smearing of 0.1 eV and the PBE PAW datasets Ti_pv and Rh. The runs have no spin, and no moments were tried. A periodic cell conducts perfectly by itself, so each one's conductivity, as a mean over directions, was summed with an added scattering rate η of 0.1 to 0.5 eV (a Lorentzian's half width), and fitted to 1/(ρ + aη) + cη. The result is the cells' mean ρ, and the extrapolation is our own. The atoms are at rest, so it leaves out phonons, as well as grain boundaries, surfaces, spin–orbit coupling and localisation beyond the cell.", "structures found by": "Three supercells of different shapes each had 208 Rh sites. In each, 25 random Rh atoms were replaced by Ti. Each cell was shaken and relaxed on the learned potential PET-MAD, and PBEsol then relaxed its atoms and its cell. The disorder is frozen in, and wasn't annealed. We didn't calculate whether the crystal would hold so much, or would hold it in this form, so a real film may instead have other defects, clusters or a second phase.", "our tests": "We compared about 680 of our results with about 3 defects for each 100 sites, in PBEsol, with the dilute limit by another method and program, which they needn't match exactly. In hosts with ample carriers, about 530 defects with no spin gave a median of 0.99 times that limit, with four fifths between 0.78 and 1.22 times, and all between 0.3 and 2.5. Another 70 weak scatterers, whose limit is under 5 µΩ·cm, gave 0.8 to 2.3 times, and 34 that were run with spin 0.2 to 1.9. In semimetals and other hosts with few carriers, 46 gave 0.1 to 3.3 times. That leaves out the cases that we call unresolved and ten whose guests lay in another place, and no larger amount was compared. The functionals share these errors, so their spread is no bound on them.", "lab check": "This method narrowly passed its lab check on crystals. r²SCAN (or PBEsol, for three with moments) was off by a factor of 1.32 on average, where our limit for passing is 1.35, against the measured residual resistivities of 21 crystals with 2 to 26% of vacancies or solutes. It gave 0.6 to 1.3 times the measured value, but 3.5 times for one nitride whose perfect crystal is unstable. It put in the right order all ten pairs that differ only in amount, and whose measured values differ by over 20%. None had interstitials or exchanged atoms, and none was of NiAl, TiN, Ru, Mo, Rh or Ir.", "results": {"r²SCAN": {"the residual resistivity, in µΩ·cm": 35.7, "the same from each cell alone, µΩ·cm": [36.7, 36.4, 33.9], "the same from η of 0.2 to 0.6 eV, µΩ·cm": 36.2, "the same for the perfect crystal, which should give zero, µΩ·cm": 0.3, "states at the Fermi level, per eV and atom": 1.0, "the perfect crystal's states there": 1.1}, "PBEsol": {"the residual resistivity, in µΩ·cm": 34.9, "the same from each cell alone, µΩ·cm": [34.9, 35.5, 34.2], "the same from η of 0.2 to 0.6 eV, µΩ·cm": 35.4, "the same for the perfect crystal, which should give zero, µΩ·cm": 0.3, "states at the Fermi level, per eV and atom": 1.1, "the perfect crystal's states there": 1.2}, "LDA": {"the residual resistivity, in µΩ·cm": 34.6, "the same from each cell alone, µΩ·cm": [34.8, 35.4, 33.7], "the same from η of 0.2 to 0.6 eV, µΩ·cm": 35.1, "the same for the perfect crystal, which should give zero, µΩ·cm": 0.3, "states at the Fermi level, per eV and atom": 1.1, "the perfect crystal's states there": 1.2}}, "the methods' range, as % of their mean": 3, "the resistivity over the number of defects for each 100 of all the sites, µΩ·cm": {"r²SCAN": 3.0, "PBEsol": 2.9, "LDA": 2.9}, "each element's rough share of the states at the Fermi level within the atoms' spheres, in r²SCAN, %": {"Rh": 94, "Ti": 6}, "the relaxed cells, in PBEsol": {"density, g/cm³": 11.7, "the perfect crystal's density, g/cm³": 12.7, "swelling over the perfect crystal with as many sites, % by volume (unsure by 0.5 points or more)": 1.3, "the largest principal strain of any cell against the perfect crystal, at equal volumes, % (unsure by up to 2 points)": 0.2, "rms move of the atoms from their sites, Å": 0.05, "shortest and typical distance from an atom of the first element to the nearest of the second, Å": {"Ti–Ti": [2.74, 2.9], "Ti–Rh": [2.51, 2.59], "Rh–Rh": [2.59, 2.64]}}, "the first cell": {"vectors, Å": [[3.79, -9.492, 9.467], [3.78, -7.601, -11.364], [13.256, 5.7, 0.009]], "atoms, Å": [["Ti", 15.16, -13.36, -1.97], ["Ti", 18.91, -9.52, -1.87], ["Ti", 15.15, -11.24, 0.0], ["Ti", 7.65, -5.77, -9.47], ["Ti", 5.67, -9.53, -7.78], ["Ti", 11.36, -3.89, -7.52], ["Ti", 5.68, -11.45, -5.61], ["Ti", 15.12, -5.69, -1.89], ["Ti", 9.41, -13.2, 0.02], ["Ti", 5.66, -7.67, -5.73], ["Ti", 7.59, -9.49, -1.89], ["Ti", 13.27, -9.52, 3.78], ["Ti", 5.69, -5.69, -3.8], ["Ti", 9.51, -3.92, -1.95], ["Ti", 17.04, -3.79, 5.7], ["Ti", 15.15, 1.89, -5.69], ["Ti", 5.6, -3.81, -1.8], ["Ti", 7.48, -1.78, -1.95], ["Ti", 9.58, 0.13, -1.96], ["Ti", 3.79, -7.58, 0.03], ["Ti", 9.55, -1.91, 0.18], ["Ti", 9.35, -7.68, 5.67], ["Ti", 11.35, -5.69, 5.74], ["Ti", 13.37, -3.7, 5.71], ["Ti", 11.33, 3.81, 0.02], ["Rh", 16.98, -3.8, -9.48], ["Rh", 17.06, -5.7, -7.56], ["Rh", 17.03, -7.58, -5.66], ["Rh", 15.15, -11.38, -3.8], ["Rh", 17.02, -9.48, -3.78], ["Rh", 18.93, -7.6, -3.78], ["Rh", 16.98, -11.4, -1.92], ["Rh", 11.34, -5.68, -9.46], ["Rh", 13.19, -3.78, -9.46], ["Rh", 15.08, -1.93, -9.51], ["Rh", 9.43, -9.5, -7.56], ["Rh", 11.35, -7.61, -7.59], ["Rh", 13.24, -5.69, -7.56], ["Rh", 15.15, -3.81, -7.55], ["Rh", 9.45, -11.4, -5.67], ["Rh", 11.35, -9.47, -5.71], ["Rh", 13.24, -7.59, -5.68], ["Rh", 15.14, -5.73, -5.68], ["Rh", 17.05, -3.8, -5.72], ["Rh", 9.48, -13.28, -3.76], ["Rh", 11.36, -11.36, -3.82], ["Rh", 13.25, -9.5, -3.79], ["Rh", 15.13, -7.57, -3.81], ["Rh", 17.04, -5.7, -3.79], ["Rh", 9.45, -15.14, -1.86], ["Rh", 11.35, -13.33, -1.84], ["Rh", 13.26, -11.38, -1.88], ["Rh", 15.15, -9.45, -1.87], ["Rh", 17.02, -7.58, -1.88], ["Rh", 17.06, -9.48, 0.0], ["Rh", 18.96, -7.58, 0.0], ["Rh", 5.65, -7.57, -9.48], ["Rh", 9.51, -3.77, -9.49], ["Rh", 7.55, -7.65, -7.55], ["Rh", 9.49, -5.7, -7.58], ["Rh", 13.22, -1.91, -7.59], ["Rh", 15.13, 0.04, -7.57], ["Rh", 7.52, -9.53, -5.68], ["Rh", 9.46, -7.61, -5.69], ["Rh", 11.35, -5.72, -5.67], ["Rh", 13.29, -3.82, -5.7], ["Rh", 15.16, -1.86, -5.69], ["Rh", 7.58, -11.4, -3.78], ["Rh", 9.46, -9.48, -3.79], ["Rh", 11.36, -7.61, -3.75], ["Rh", 13.25, -5.7, -3.78], ["Rh", 15.15, -3.81, -3.75], ["Rh", 7.57, -13.26, -1.89], ["Rh", 9.51, -11.37, -1.9], ["Rh", 11.32, -9.49, -1.88], ["Rh", 13.28, -7.61, -1.89], ["Rh", 17.04, -3.79, -1.89], ["Rh", 7.57, -15.2, 0.0], ["Rh", 11.39, -11.4, 0.0], ["Rh", 13.26, -9.48, 0.03], ["Rh", 15.12, -7.59, 0.0], ["Rh", 17.03, -5.69, 0.0], ["Rh", 13.24, -11.42, 1.89], ["Rh", 15.14, -9.5, 1.95], ["Rh", 17.06, -7.58, 1.89], ["Rh", 3.78, -7.61, -7.58], ["Rh", 5.69, -5.7, -7.59], ["Rh", 7.58, -3.82, -7.58], ["Rh", 7.53, -5.71, -5.71], ["Rh", 9.5, -3.79, -5.68], ["Rh", 11.37, -1.92, -5.68], ["Rh", 13.27, 0.0, -5.7], ["Rh", 5.65, -9.49, -3.79], ["Rh", 7.58, -7.59, -3.84], ["Rh", 9.44, -5.7, -3.8], ["Rh", 11.35, -3.79, -3.79], ["Rh", 13.26, -1.91, -3.81], ["Rh", 15.15, 0.0, -3.79], ["Rh", 5.68, -11.38, -1.89], ["Rh", 9.46, -7.62, -1.88], ["Rh", 11.38, -5.68, -1.89], ["Rh", 13.26, -3.82, -1.89], ["Rh", 15.13, -1.95, -1.86], ["Rh", 7.57, -11.4, -0.01], ["Rh", 9.44, -9.51, 0.0], ["Rh", 11.35, -7.57, 0.02], ["Rh", 13.26, -5.72, 0.0], ["Rh", 15.14, -3.8, 0.03], ["Rh", 7.56, -13.3, 1.91], ["Rh", 9.48, -11.4, 1.87], ["Rh", 11.38, -9.49, 1.93], ["Rh", 13.27, -7.6, 1.91], ["Rh", 15.17, -5.7, 1.89], ["Rh", 17.03, -3.79, 1.9], ["Rh", 15.15, -7.57, 3.82], ["Rh", 17.04, -5.7, 3.81], ["Rh", 3.8, -5.72, -5.67], ["Rh", 5.66, -3.83, -5.7], ["Rh", 7.57, -1.89, -5.64], ["Rh", 3.81, -7.59, -3.78], ["Rh", 7.52, -3.8, -3.77], ["Rh", 9.44, -1.93, -3.72], ["Rh", 11.38, -0.02, -3.79], ["Rh", 13.3, 1.9, -3.79], ["Rh", 5.68, -7.59, -1.9], ["Rh", 7.53, -5.72, -1.89], ["Rh", 11.29, -1.89, -1.85], ["Rh", 13.28, 0.0, -1.88], ["Rh", 5.64, -9.48, 0.01], ["Rh", 7.55, -7.6, 0.0], ["Rh", 9.48, -5.69, 0.02], ["Rh", 11.37, -3.8, 0.01], ["Rh", 13.25, -1.91, 0.01], ["Rh", 15.15, -0.06, -0.01], ["Rh", 5.69, -11.38, 1.93], ["Rh", 7.59, -9.49, 1.88], ["Rh", 9.46, -7.61, 1.93], ["Rh", 11.33, -5.69, 1.93], ["Rh", 13.25, -3.81, 1.92], ["Rh", 15.16, -1.89, 1.9], ["Rh", 7.54, -11.4, 3.78], ["Rh", 9.47, -9.45, 3.79], ["Rh", 11.35, -7.55, 3.78], ["Rh", 13.25, -5.66, 3.81], ["Rh", 15.14, -3.77, 3.79], ["Rh", 13.25, -7.61, 5.66], ["Rh", 15.17, -5.7, 5.68], ["Rh", 3.83, -3.79, -3.79], ["Rh", 5.68, -1.89, -3.78], ["Rh", 7.6, 0.0, -3.84], ["Rh", 3.78, -5.68, -1.91], ["Rh", 11.38, 1.91, -1.89], ["Rh", 13.28, 3.82, -1.88], ["Rh", 5.69, -5.72, 0.0], ["Rh", 7.66, -3.74, -0.09], ["Rh", 11.38, 0.0, 0.01], ["Rh", 13.25, 1.93, 0.02], ["Rh", 5.65, -7.61, 1.88], ["Rh", 7.57, -5.69, 1.9], ["Rh", 9.47, -3.79, 1.89], ["Rh", 11.4, -1.89, 1.9], ["Rh", 13.28, 0.02, 1.91], ["Rh", 5.66, -9.51, 3.78], ["Rh", 7.58, -7.59, 3.81], ["Rh", 9.49, -5.72, 3.86], ["Rh", 11.38, -3.81, 3.83], ["Rh", 13.27, -1.9, 3.85], ["Rh", 15.15, 0.02, 3.81], ["Rh", 5.66, -11.39, 5.68], ["Rh", 7.55, -9.5, 5.69], ["Rh", 15.18, -1.87, 5.7], ["Rh", 11.34, -7.64, 7.56], ["Rh", 13.27, -5.72, 7.57], ["Rh", 15.18, -3.79, 7.57], ["Rh", 1.89, -3.82, -1.89], ["Rh", 3.78, -1.92, -1.9], ["Rh", 5.64, 0.01, -1.88], ["Rh", 3.77, -3.82, 0.01], ["Rh", 5.73, -1.94, -0.04], ["Rh", 7.64, -0.07, -0.06], ["Rh", 9.48, 1.87, 0.04], ["Rh", 3.78, -5.68, 1.88], ["Rh", 5.69, -3.79, 1.88], ["Rh", 7.59, -1.92, 1.87], ["Rh", 9.47, 0.01, 1.89], ["Rh", 11.36, 1.9, 1.9], ["Rh", 3.8, -7.58, 3.79], ["Rh", 5.7, -5.7, 3.77], ["Rh", 7.57, -3.81, 3.77], ["Rh", 9.46, -1.9, 3.78], ["Rh", 11.37, -0.05, 3.8], ["Rh", 5.7, -7.62, 5.68], ["Rh", 7.58, -5.67, 5.67], ["Rh", 9.47, -3.81, 5.68], ["Rh", 11.35, -1.93, 5.66], ["Rh", 5.65, -9.47, 7.59], ["Rh", 7.56, -7.56, 7.59], ["Rh", 9.46, -5.68, 7.54], ["Rh", 1.91, -1.91, 0.0], ["Rh", 3.78, 0.0, 0.02], ["Rh", 5.67, 1.92, -0.03], ["Rh", 1.87, -3.81, 1.92], ["Rh", 3.78, -1.89, 1.91], ["Rh", 5.68, 0.01, 1.89], ["Rh", 3.77, -3.77, 3.82], ["Rh", 3.82, -5.68, 5.67], ["Rh", 3.8, -7.58, 7.58], ["Rh", 7.57, -17.08, -1.9]]}, "run_times": ["relaxations with the learned potential PET-MAD, and not DFT, 4 runs (208 atoms): 35 to 40 s each on 4 vCPUs (AMD EPYC).", "PBEsol relaxation, in VASP, 4 runs (208 atoms): 1,520 to 5,827 s each on 32 vCPUs (AMD EPYC, Intel Xeon).", "r²SCAN single point with optical matrix elements, in VASP, 6 runs (208 atoms): 2,583 to 9,388 s each on 32 vCPUs (AMD EPYC).", "PBEsol single point with optical matrix elements, in VASP, 6 runs (208 atoms): 1,540 to 11,084 s each on 32 vCPUs (AMD EPYC, Intel Xeon).", "LDA single point with optical matrix elements, in VASP, 6 runs (208 atoms): 1,987 to 6,305 s each on 32 vCPUs (AMD EPYC, Intel Xeon)."]}